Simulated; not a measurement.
{"formula": "PtO2", "space_group": "Pnnm", "property": "point defect", "of": {"defect": "Ni on Pt's site"}, "method": {"name": "r²SCAN supercell at one k-point, searched from several starting structures in PBEsol, corrected for its size, and set against HSE06's band edges", "program": "VASP 6.6.1, with our DFT code for the band edges and the permittivity, and pydefect 0.10.1 for the correction", "known_error": "Twenty-nine levels of Ti to Cu, nearly all in tetrahedral semiconductors, were 0.2 eV from measured ones on average, but both in gaps of over 3.5 eV were 0.8 too high; formation energies were 0.5 eV off for Schottky and Frenkel pairs, nearly all in halides, and a like calculation of neutral oxygen vacancies was 0.8 eV off."}, "notes": ["Charges from 0 to −4 were calculated, in a supercell of 78 atoms whose images lie 9.6 Å apart. There, at one mean-value k-point, away from Γ, VASP relaxed 23 defect structures with PBEsol, and then, with r²SCAN, the best at each charge that the defect held. A relaxation stops, often at its first step in the second functional, once it is predicted to gain under 4 meV more in the first or 8 meV in the second, and that gain is counted. One that runs out of steps may have up to 50 meV left. The size correction (after Kumagai and Oba) uses a static permittivity of 14.7 to 15.2 by axis.", "Only the nearest neighbours are listed, so longer bonds may be left out.", "The remaining notes are on the crystal's structure and ground state.", "The measured crystal that matches it was made under high pressure, and may be only metastable at normal pressure."], "caution": "Some of these results are doubtful; see the notes after them.", "values": {"host_band_gap_eV": 2.04, "stable_charges": [0, -1, -2], "further_charges_may_be_stable": true, "transition_levels": [{"charges": "0/-1", "above_valence_band_eV": 1.01, "below_conduction_band_eV": 1.03}, {"charges": "-1/-2", "above_valence_band_eV": 1.43, "below_conduction_band_eV": 0.61}], "formation_energy_with_fermi_level_at_valence_band_top_eV": {"0": 1.02, "-1": 2.03, "-2": 3.46}, "formation_energy_with_fermi_level_in_mid_gap_eV": 1.01, "growth_for_these_energies": {"chemical_potentials_from_elements_at_0_K_eV": {"Ni": -1.82, "Pt": -0.28}, "in_equilibrium_with": ["solid Pt₃O₄ from the Materials Project", "solid NiPtO₂ from the Materials Project"]}, "unpaired_electrons": {"0": 0, "-1": 1, "-2": 2}, "capture_of_a_carrier": {"charge_before": 0, "captures": "electron", "zero_phonon_line_eV": 1.03, "relaxation_energy_eV": 0.07, "mean_phonon_energy_meV": null, "huang_rhys_factor": null, "classical_barrier_to_nonradiative_capture_eV": null, "emission_peak_if_radiative_eV": 0.96, "emission_width_at_300_K_eV": 0.15}}, "structure": {"cell": {"a": 4.53, "b": 4.51, "c": 3.147}, "sites": [["Pt", "2a", 0, 0, 0], ["O", "4g", 0.2621, 0.3578, 0]], "relaxed_in": "r²SCAN", "starting_structure": "a measured one from the Crystallography Open Database"}, "ground_state": {"method": "r²SCAN", "program": "our DFT code", "energy_above_hull_meV_per_atom": 0, "magnetic_order": "none"}, "notes_on_the_results": {"notes": ["Aligned by the mean electrostatic potential, HSE06's valence-band top lies 0.93 eV below r²SCAN's, and its conduction-band bottom 0.34 eV above r²SCAN's, whose gap is 0.78 eV with the supercell's settings. These values leave out spin–orbit coupling, which hardly changes the ground state's gap. Unless it is said below, a deep level stays put while those edges move, so its depth changes by that edge's shift.", "At a charge of −2, with two unpaired electrons and 75% of the atoms' spin on one Ni, it has 6 O at 1.98 Å, where Pt had 6 O at 2.01 Å. At a charge of −1, with one unpaired electron and 75% of the atoms' spin on one Ni, it has 6 O at 1.94 to 1.98 Å, where Pt had 6 O at 2.01 Å. At a charge of 0, it has 6 O at 1.95 Å, where Pt had 6 O at 2.01 Å.", "By these energies the crystal can't form from O₂ at 1000 K and 1 bar (−1.10 eV for O), so the growth that needs the least of that gas is taken, whether or not it is the best.", "At a charge of 0 the defect can capture an electron from the conduction-band bottom, which frees 1.03 eV. The atoms then move, by 0.6 amu^½ Å in mass-weighted distance, and give 0.07 eV to phonons, so the emission peaks at 0.96 eV. They relax too little within the cell for the phonons' energy to be told from noise, but by a classical estimate the band is 0.15 eV wide at half its height at 300 K. As it came, that energy is 61 meV, for a Huang–Rhys factor of 1.2, which is only for information. The two states' parabolas cross 3.1 eV up, which is the classical barrier to capture without light. Any error in HSE06's gap passes into these energies. This isn't the light of a transition within Ni's own d or f shells, which wasn't calculated. With so little relaxation the barrier can't be told from noise either. In our tests in GaN, this method's emission peaks were 0.15 to 0.9 eV too low.", "Where Ni has a partly filled d or f shell, its levels are less sure, since r²SCAN misplaces such a shell. No run was made at a positive charge, since the search stops where PBEsol shows no level of the defect's own for more holes, so such a state isn't ruled out.", "With the Fermi level at the valence-band top, the formation energy is 10.10 eV at a charge of −4. By these runs that charge is never stable, and in a larger cell the defect may not keep it.", "With the Fermi level less than 0.31 eV below the conduction-band bottom its energy is below zero, so it would form until it had pushed the Fermi level back.", "The remaining notes are on the crystal's structure and ground state.", "In our tests on compounds of Rh, Ir, Pd, Pt or Au with oxygen or a halogen, so narrow a gap in r²SCAN was typically 45 to 65% narrower than HSE06's, which may itself be too wide."]}, "run_times": {"this_property": ["Our DFT code, r²SCAN single point (6 atoms, 175 k-points): 6 s on 4 vCPUs (AMD EPYC).", "Our DFT code, HSE06 single point with band energies (6 atoms, 250 k-points, bands at 10 k-points): 53 s on 16 vCPUs (AMD EPYC).", "Our DFT code, r²SCAN single point with band energies (6 atoms, 441 k-points, bands at 4 k-points): 6 s on 4 vCPUs (AMD EPYC).", "Our DFT code, r²SCAN DFPT Γ-point phonons, permittivity and Born charges with their ground state (6 atoms, 350 k-points, further k-points of its own for the field's response): 16 s on 16 vCPUs (AMD EPYC).", "pydefect, finite-size charge corrections, 24 runs: 2 to 4 s each on 4 vCPUs, summing to 69 s.", "Its runs, timed or not, include those on the perfect crystal, and any on an element, but not those behind its hull of competing phases."]}}